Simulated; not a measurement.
{"material": "amorphous Ge₃₆P₇Se₅₁S₆", "nominal_atomic_percent": {"Ge": 36.0, "P": 7.0, "S": 6.0, "Se": 51.0}, "how_its_cells_were_made": "A learned potential (a NEP) cooled 6 melts of about 100 atoms (starting temperature 1200 K) at 0.7 K/ps, under 0.3 GPa, and another, PET-MAD, annealed them. VASP, in r²SCAN+rVV10 without spin, then relaxed each glass's atoms and volume at 0 K. The melts were cooled under a load, which was chosen to bring six trial glasses near their measured densities. So fast a quench leaves more disorder than a real glass has, and the composition may really crystallise or unmix.", "cell": "Number 6 of 6. One cell's values scatter about the glass's.", "atoms_in_the_cell": {"Ge": 36, "P": 8, "S": 6, "Se": 52}, "structure": {"method": "A learned potential's quench, last relaxed in r²SCAN+rVV10 by our DFT code.", "cubic_cell_side_angstrom": 14.185, "positions_angstrom": {"Ge": [[7.54, 11.14, 13.23], [2.14, 12.31, 1.9], [0.79, 7.2, 3.39], [3.99, 6.05, 4.45], [1.12, 4.48, 13.54], [13.68, 9.85, 11.42], [1.94, 11.69, 5.55], [4.61, 6.0, 8.41], [6.4, 10.77, 11.02], [4.33, 14.01, 3.72], [7.27, 8.92, 7.23], [6.62, 4.94, 9.45], [8.91, 12.29, 8.66], [12.39, 9.41, 2.1], [11.01, 9.02, 13.55], [10.16, 13.96, 6.37], [6.53, 0.71, 9.88], [13.46, 7.85, 7.64], [12.04, 11.6, 10.49], [8.63, 0.03, 2.6], [4.17, 13.58, 7.29], [0.73, 1.05, 2.73], [12.22, 4.78, 5.19], [7.69, 0.59, 13.37], [8.83, 5.51, 6.53], [4.2, 4.66, 1.11], [0.8, 11.7, 8.05], [7.38, 12.05, 5.41], [6.4, 5.75, 3.65], [4.06, 10.59, 13.43], [11.09, 1.54, 3.82], [3.25, 6.88, 0.78], [13.63, 14.1, 9.9], [1.34, 5.36, 6.78], [10.96, 8.46, 5.24], [5.17, 7.22, 11.48]], "P": [[14.09, 4.44, 11.53], [9.46, 11.71, 6.43], [12.49, 3.05, 12.13], [12.27, 4.58, 13.72], [9.17, 3.56, 12.38], [1.05, 3.41, 9.9], [8.75, 7.62, 5.5], [13.75, 3.76, 0.99]], "S": [[0.21, 9.43, 3.01], [12.28, 6.86, 4.31], [9.46, 1.47, 12.31], [11.96, 9.43, 6.96], [8.91, 12.85, 13.57], [4.17, 10.98, 11.26]], "Se": [[5.73, 11.52, 0.59], [9.56, 0.42, 8.58], [1.46, 12.91, 10.07], [0.24, 3.91, 5.22], [7.15, 1.4, 1.38], [13.76, 1.52, 0.59], [8.22, 7.32, 3.34], [12.3, 0.54, 5.6], [1.17, 6.89, 13.91], [10.87, 0.25, 1.85], [1.86, 10.93, 14.12], [12.16, 13.7, 11.7], [10.09, 4.16, 0.21], [3.28, 4.01, 3.14], [11.72, 8.26, 11.44], [4.91, 8.2, 13.7], [11.58, 7.45, 1.06], [5.09, 7.77, 6.91], [0.19, 5.34, 8.86], [6.56, 11.91, 8.94], [9.77, 10.78, 10.25], [0.56, 9.42, 9.11], [7.48, 2.87, 8.96], [3.32, 8.01, 2.85], [12.21, 10.91, 0.23], [6.39, 5.24, 11.82], [6.27, 10.05, 5.21], [13.57, 2.11, 8.96], [8.86, 1.23, 4.79], [3.65, 11.3, 7.44], [2.95, 0.35, 1.56], [3.42, 4.29, 7.19], [10.81, 4.09, 10.9], [8.64, 9.15, 13.98], [7.17, 4.24, 5.47], [3.22, 6.85, 10.2], [5.67, 0.77, 12.27], [0.05, 12.78, 2.82], [7.79, 12.1, 3.06], [8.49, 6.3, 8.75], [11.28, 3.79, 3.25], [2.48, 0.04, 5.67], [6.9, 8.51, 10.54], [3.79, 11.52, 3.41], [6.34, 14.02, 6.28], [10.95, 4.53, 7.13], [1.37, 7.63, 5.97], [10.72, 10.16, 3.61], [6.55, 4.96, 1.31], [12.54, 12.61, 8.28], [3.28, 3.48, 13.42], [4.18, 0.93, 9.04]]}}, "density": {"method": "The volume that VASP's r²SCAN+rVV10 gave after the learned potential's quench.", "known_error": "It was about 4% under the measured density in 32 chalcogenide glasses and films.", "g_per_cm3": 4.17}, "thermal_conductivity": {"method": "Calculated by the harmonic theory of Allen and Feldman, in r²SCAN+rVV10 without spin, by our plane-wave PAW DFT code. That relaxed the cell's atoms again at its volume, to 0.003 eV/Å, and found its force constants by perturbation theory, at 300 eV and Γ. They were interpolated to 4×4×4 wavevectors, with the long-ranged forces of the Born charges. A mode's diffusivity sums its couplings to the others by the heat flux, and we gave that sum's delta function a Gaussian's standard deviation of 0.46 meV, which is four spacings of the lower half of the modes. The modes have Bose–Einstein statistics, and the structure is frozen at every temperature. Anharmonicity, the long free paths of sound waves, any electrons' heat and a film's interfaces are left out.", "known_error": "It usually reads low, and it failed its check on changes. For about 35 chalcogenide glasses and films at room temperature, it gave a median of about 0.75 of the measured value, and 0.6 to 1.15 for eight in ten. Most bulk selenides read about 0.7, as did Ge₂Sb₂Te₅, the best-measured film, while one laboratory's films and two Te-rich glasses mostly read high. It followed the changes among bulk Ge–Ga–Se glasses, but among like tellurides it did worse than assuming none. Other temperatures are unchecked, and many such glasses soften or crystallise below 600 K.", "at_300_k_w_per_m_k": 0.165, "along_x_y_and_z_at_300_k_w_per_m_k": [0.165, 0.148, 0.182], "by_temperature_w_per_m_k": {"100 K": 0.146, "150 K": 0.157, "200 K": 0.161, "250 K": 0.163, "300 K": 0.165, "400 K": 0.166, "500 K": 0.167, "600 K": 0.167}}, "dielectric_response": {"method": "Perturbation theory in r²SCAN+rVV10 by our DFT code, on one shifted k-point, with the ions' part from the harmonic modes at Γ. One soft mode can dominate that part in a cell.", "known_error": "These weren't checked against measurements, and defect levels in a quenched cell's gap can inflate them. In 99 chalcogenide cells the electronic constant was a median 6% above that of a method in VASP, and the static one 9%.", "electronic_dielectric_constant": 7.92, "static_dielectric_constant": 12.0, "mean_born_charges_e": {"Ge": 2.3, "P": 0.18, "S": -1.78, "Se": -1.42}}, "run_times": ["r²SCAN+rVV10 relaxation, perturbation theory with a field and Allen–Feldman sums in our DFT code (102 atoms): 993 s on 16 vCPUs (AMD EPYC)."]}